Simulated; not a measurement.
{"formula": "PbSe2", "space_group": "I4/mcm", "property": "Seebeck coefficient against doping and temperature", "of": {"carriers": "holes"}, "method": {"name": "Boltzmann equation at a constant relaxation time, on r²SCAN's bands with spin–orbit coupling and without rVV10", "program": "The DFT code and BoltzTraP2 26.3.1", "known_error": "In our tests on six undoped semimetals at 300 K, it had the wrong sign in four, and missed the measured coefficients by 9 to 177 μV/K. In later tests with the DFT code on ScAs and WSi₂, whose bands overlap by over 1 eV, it had the right signs, and missed their small coefficients by up to 7 μV/K. Our only test on a doped crystal whose bands overlap by over 0.1 eV in r²SCAN was Cu₃SbSe₄, which is really a semiconductor, and there it missed measured coefficients by up to 340 μV/K."}, "notes": ["BoltzTraP2 interpolated the bands from 412 k-points that symmetry leaves distinct, and misses further points near the edges by about 1 meV.", "Each mass is that of one parabolic band with as many holes and the same conductivity or Seebeck coefficient. Those are of the holes alone, and count the undoped crystal's own among them.", "The values without an axis are for grains of all orientations side by side.", "While one sign of carrier conducts, the coefficient depends on how the relaxation time changes with energy, and not on its length. The second set of values has scattering in proportion to the density of states, which in doped crystals missed measurements by more, nearly always falling short, and sometimes had the wrong sign. Among undoped semimetals it had the measured sign in CoSi, NbP, NbAs, TaAs and ScAs, but on r²SCAN's bands not in Fe₂VAl.", "Doping only moves the Fermi level in the static crystal's bands, which is crude at 10²¹ per cm³. Phonon drag and polarons are left out, and whether the crystal can be so doped or so heated isn't calculated."], "caution": "Some of these results are doubtful; see the notes after them.", "structure": {"cell": {"a": 6.445, "c": 7.728}, "sites": [["Pb", "4a", 0, 0, 0.25], ["Se", "8h", 0.1303, 0.6303, 0]], "relaxed_in": "r²SCAN+rVV10", "starting_structure": "a calculated one from the Materials Project"}, "values": {"net_doping_per_cm3": [1e+18, 1e+19, 1e+20, 1e+21], "seebeck_coefficient_microvolt_per_K": {"300 K": [-26, -17, 65, 26], "600 K": [-23, -15, 65, 55], "900 K": [-21, -15, 46, 83]}, "seebeck_coefficient_with_scattering_by_density_of_states_microvolt_per_K": {"300 K": [-56, -61, -29, 6], "600 K": [-62, -64, -56, 12], "900 K": [-57, -58, -58, 10]}, "seebeck_coefficient_by_axis_microvolt_per_K": {"a": {"300 K": [-23, -12, 80, 26], "600 K": [-13, -3, 84, 55], "900 K": [-6, 1, 65, 82]}, "c": {"300 K": [-31, -29, 15, 26], "600 K": [-50, -46, -1, 58], "900 K": [-64, -61, -23, 89]}}, "conductivity_over_relaxation_time_1e18_per_ohm_m_s": {"300 K": [7.8, 7.5, 9.2, 59], "600 K": [11, 11, 12, 57], "900 K": [16, 16, 16, 53]}, "conductivity_over_relaxation_time_by_axis_1e18_per_ohm_m_s": {"a": {"300 K": [8.0, 7.7, 11, 78], "600 K": [12, 12, 14, 75], "900 K": [18, 18, 19, 69]}, "c": {"300 K": [7.5, 7.1, 6.2, 21], "600 K": [9.3, 9.0, 8.0, 21], "900 K": [12, 12, 10, 21]}}, "undoped_seebeck_coefficient_microvolt_per_K": {"300 K": -27, "600 K": -24, "900 K": -22}, "undoped_seebeck_coefficient_with_scattering_by_density_of_states_microvolt_per_K": {"300 K": -55, "600 K": -62, "900 K": -57}, "undoped_seebeck_coefficient_by_axis_microvolt_per_K": {"a": {"300 K": -25, "600 K": -14, "900 K": -7}, "c": {"300 K": -31, "600 K": -50, "900 K": -64}}, "undoped_conductivity_over_relaxation_time_1e18_per_ohm_m_s": {"300 K": 7.9, "600 K": 11, "900 K": 16}, "undoped_conductivity_over_relaxation_time_by_axis_1e18_per_ohm_m_s": {"a": {"300 K": 8.0, "600 K": 12, "900 K": 18}, "c": {"300 K": 7.5, "600 K": 9.3, "900 K": 12}}, "undoped_carriers_of_each_sign_per_cm3": {"300 K": 2.5e+19, "600 K": 4.3e+19, "900 K": 7.1e+19}, "fermi_level_below_the_valence_band_top_eV": {"300 K": [0.13, 0.14, 0.21, 0.47], "600 K": [0.11, 0.12, 0.18, 0.45], "900 K": [0.09, 0.1, 0.16, 0.43]}, "conductivity_mass_in_electron_masses": {"300 K": [0.27, 0.29, 0.37, 0.48], "600 K": [0.34, 0.34, 0.38, 0.49], "900 K": [0.39, 0.4, 0.41, 0.53]}, "seebeck_mass_in_electron_masses": {"300 K": [0.35, 0.4, 0.84, 0.86], "600 K": [0.64, 0.66, 0.85, 0.94], "900 K": [0.81, 0.82, 0.89, 1.0]}, "highest_power_factor_over_relaxation_time_1e10_W_per_m_K2_s": {"300 K": 9.4, "600 K": 23, "900 K": 37}, "doping_at_that_power_factor_per_cm3": {"300 K": 3e+20, "600 K": 4e+20, "900 K": 8e+20}, "seebeck_coefficient_at_that_power_factor_microvolt_per_K": {"300 K": 67, "600 K": 89, "900 K": 93}, "with_a_coefficient_of_at_least_100_microvolt_per_K": {"highest_power_factor_over_relaxation_time_1e10_W_per_m_K2_s": {"600 K": 19, "900 K": 37}, "doping_at_that_power_factor_per_cm3": {"600 K": 3e+20, "900 K": 6e+20}, "seebeck_coefficient_at_that_power_factor_microvolt_per_K": {"600 K": 100, "900 K": 100}}, "overlap_of_these_bands_eV": 0.22}, "ground_state": {"method": "r²SCAN+rVV10", "program": "dft", "energy_above_hull_meV_per_atom": 30, "magnetic_order": "none"}, "notes_on_the_results": {"notes": ["The undoped crystal's own electrons and holes change the coefficient by 10 μV/K or more up to 10²⁰ per cm³ at 300 K, up to 10²⁰ at 600 K and up to 10²⁰ at 900 K, and the second set's often at heavier doping and lower temperature too. Those values, of which some even have their sign reversed, hang on the overlap, and on giving electrons and holes the same relaxation time. r²SCAN can close a real gap. HSE06 gives these bands no gap.", "The bands have an overlap of 0.22 eV, against a gap or overlap of under 0.05 eV without spin–orbit coupling. A narrow gap or an overlap can change much with the method, and these results with it.", "Within 0.3 eV of their top, the valence bands have maxima at the zone-boundary point k = (0, 0, 1) (one valley). Here k is in the reciprocal axes of the conventional cell. Valleys with a barrier of under 15 meV between them count as one.", "If the real crystal has a gap, even HSE06 may leave it too narrow or closed, since the structure was relaxed without one, which can move the bonds that set it.", "The undoped values hang on the overlap, and the coefficient above all on the assumption that electrons and holes have the same relaxation time.", "The highest power factor is sought among the dopings of 10¹⁷ to 10²¹ per cm³ that give the coefficient the carriers' own sign, and leave the Fermi level within 0.5 eV of the overlap. At 300, 600 and 900 K its coefficient is under 100 μV/K in size, so the carriers' own conduction of heat would leave a poor thermoelectric.", "The remaining notes are on the crystal's structure and ground state.", "The ground state's bands, in r²SCAN+rVV10, touch or overlap only slightly, and that functional can close a real gap."]}, "run_times": {"this_property": ["r²SCAN single point, 3 runs (6 atoms): from 5 s (75 k-points) to 10 s (576 k-points) on 4 vCPUs (AMD EPYC), summing to 21 s.", "r²SCAN single point with band energies, 3 runs (6 atoms, 128 k-points): from 8 s (bands at 28 k-points) to 11 s (bands at 95 k-points) on 4 vCPUs (AMD EPYC), summing to 27 s.", "r²SCAN single point with band energies (6 atoms, 128 k-points, bands at 427 k-points): 12 s on 16 vCPUs (AMD EPYC).", "r²SCAN+SOC single point with band energies, 4 runs (6 atoms, 5×5×5 k-mesh): from 7 s (bands at 36 k-points) to 19 s (bands at 169 k-points) on 16 vCPUs (AMD EPYC), summing to 57 s.", "BoltzTraP2, band interpolation and Boltzmann transport (6 atoms, 5 bands, 412 irreducible k-points): 13 s on 4 vCPUs (AMD EPYC).", "BoltzTraP2, band interpolation and search for valleys (6 atoms, 5 bands, 412 irreducible k-points): 12 s on 4 vCPUs (AMD EPYC).", "Together these used 23 vCPU-minutes."]}}